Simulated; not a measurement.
{"formula": "RuSi4P4", "space_group": "P1", "property": "point defect", "of": {"defect": "Ge on P's site", "site": ["P", "1a", 0.3425, 0.2297, 0.7592]}, "method": {"name": "r²SCAN supercell at one k-point, searched from several starting structures in PBEsol, corrected for its size, and set against HSE06's band edges", "program": "VASP 6.6.1, with our DFT code for the band edges and the permittivity, and pydefect 0.10.1 for the correction", "known_error": "Twenty-four acceptors' levels were 0.26 eV from measured ones on average, and mostly too deep; formation energies were 0.5 eV off for Schottky and Frenkel pairs, nearly all in halides, and a like calculation of neutral oxygen vacancies was 0.8 eV off."}, "notes": ["Only the nearest neighbours are listed, so longer bonds may be left out.", "The remaining notes are on the crystal's structure and ground state.", "The gap in r²SCAN is typically 20 to 30% too narrow, by our tests."], "caution": "Some of these results are doubtful; see the notes after them.", "structure": {"cell": {"a": 4.952, "b": 5.652, "c": 6.181, "alpha": 85.5, "beta": 68.24, "gamma": 70.65}, "sites": [["Ru", "1a", 0, 0, 0], ["Si", "1a", 0.2375, 0.3455, 0.4333], ["Si", "1a", 0.3599, 0.5967, 0.8812], ["Si", "1a", 0.6713, 0.777, 0.2267], ["Si", "1a", 0.845, 0.974, 0.6902], ["P", "1a", 0.1609, 0.0181, 0.3199], ["P", "1a", 0.3425, 0.2297, 0.7592], ["P", "1a", 0.6209, 0.4132, 0.1237], ["P", "1a", 0.7677, 0.6447, 0.5643]], "relaxed_in": "r²SCAN", "starting_structure": "a calculated one from the Materials Project"}, "values": {"host_band_gap_eV": 2.24, "stable_charges": null, "transition_levels": [{"charges": "0/-1", "above_valence_band_eV": null, "below_conduction_band_eV": null}], "formation_energy_with_fermi_level_at_valence_band_top_eV": {"0": null, "-1": 2.05}, "formation_energy_with_fermi_level_in_mid_gap_eV": 0.93, "growth_for_these_energies": {"favours_the_defect": "most", "chemical_potentials_from_elements_at_0_K_eV": {"Ge": 0.0, "P": -0.5}, "in_equilibrium_with": ["elemental Ge", "elemental Si", "solid RuSi₂ from the Materials Project"]}, "unpaired_electrons": {"0": 1, "-1": 0}}, "ground_state": {"method": "r²SCAN", "program": "our DFT code", "energy_above_hull_meV_per_atom": 0, "magnetic_order": "none"}, "notes_on_the_results": {"notes": ["Charges from +1 to −1 were calculated, in a supercell of 54 atoms whose images lie 9.6 Å apart. There, at one mean-value k-point, away from Γ, VASP relaxed twelve defect structures with PBEsol, and then, with r²SCAN, the best at each charge that the defect held. A relaxation stops, often at its first step in the second functional, once it is predicted to gain under 4 meV more in the first or 8 meV in the second, and that gain is counted. One that runs out of steps may have up to 50 meV left. The size correction (after Kumagai and Oba) uses a static permittivity of 15.4 to 17.8 by axis. Of three sites it is on the one that is lowest at a charge of −1, by 0.21 and 0.29 eV in PBEsol. Its other charges were started only there, and on another site its levels may differ. Of the four sites that P has, only three were calculated.", "Aligned by the mean electrostatic potential, HSE06's valence-band top lies 0.46 eV below r²SCAN's, and its conduction-band bottom 0.12 eV above r²SCAN's, whose gap is 1.66 eV with the supercell's settings. Unless it is said below, a deep level stays put while those edges move, so its depth changes by that edge's shift.", "At a charge of −1, it has 3 Si at 2.34 to 2.39 Å and 1 Ru at 2.53 Å, where P had 3 Si at 2.26 to 2.32 Å and 1 Ru at 2.46 Å. At a charge of +1, it has 3 Si at 2.36 to 2.75 Å and 1 Ru at 2.39 Å, where P had 3 Si at 2.26 to 2.32 Å and 1 Ru at 2.46 Å.", "The following capture's numbers are only for information, and aren't settled, since the energy of one of its two charges isn't. At a charge of 0 the defect can capture an electron from the conduction-band bottom, which frees 2.06 eV. The atoms then move, by 0.7 amu^½ Å in mass-weighted distance, and give 0.09 eV to phonons, so the emission peaks at 1.98 eV. Of that relaxation, 0.03 eV is the correction for the cell's size, mostly for the ions' polarisation beyond it. The motion and its forces are only those within the cell. They relax too little within the cell for the phonons' energy to be told from noise, but by a classical estimate the band is 0.16 eV wide at half its height at 300 K. As it came, that energy is 46 meV, for a Huang–Rhys factor of 1.9, which is only for information. The two states' parabolas cross 11.0 eV up, which is the classical barrier to capture without light. Any error in HSE06's gap passes into these energies. This capture is at the level (0/−1), 0.18 eV above the valence-band top and 2.06 eV below the conduction-band bottom. That isn't among the levels above, since the state at a charge of 0 misses being stable by 0.31 eV where it comes nearest. In that state, with one unpaired electron and 55% of the atoms' spin on four Ru and one Ge, it has 3 Si at 2.34 to 2.41 Å and 1 Ru at 2.53 Å, where P had 3 Si at 2.26 to 2.32 Å and 1 Ru at 2.46 Å.", "The charge 0 misses being stable by 0.32 eV. But its hole is taken to move with the valence-band top from r²SCAN to HSE06, which adds 0.46 eV, while those at +1 aren't, in much the same structure. So it may be stable, and its energy and levels aren't settled. Whether a charge more positive than 0 is stable isn't known, since that turns on an energy that this method can't give.", "These numbers aren't settled, and are only for information. The charges that came out stable are +1 and −1. With the Fermi level at the valence-band top, the formation energy came out at 1.07 eV at a charge of +1 and 1.88 eV at 0. Counted from the valence-band top, the runs put the level (+1/−1) at 0.49 eV.", "With the Fermi level less than 0.19 eV below the conduction-band bottom its energy is below zero, so it would form until it had pushed the Fermi level back."]}, "run_times": {"this_property": ["Our DFT code, r²SCAN single point (9 atoms, 75 k-points): 9 s on 4 vCPUs (AMD EPYC).", "Our DFT code, HSE06 single point with band energies (9 atoms, 75 k-points, bands at 9 k-points): 2.1 min on 16 vCPUs (AMD EPYC).", "Our DFT code, r²SCAN single point with band energies (9 atoms, 150 k-points, bands at 4 k-points): 15 s on 4 vCPUs (AMD EPYC).", "Our DFT code, r²SCAN DFPT Γ-point phonons, permittivity and Born charges with their ground state (9 atoms, 120 k-points, further k-points of its own for the field's response): 59 s on 16 vCPUs (AMD EPYC).", "pydefect, finite-size charge corrections, 14 runs: 2 to 3 s each on 4 vCPUs (Intel Xeon), summing to 31 s.", "Its runs, timed or not, include those on the perfect crystal, and any on an element, but not those behind its hull of competing phases."]}}